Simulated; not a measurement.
{"formula": "MnFe2InC", "space_group": "C2/m", "property": "magnetocrystalline anisotropy and orbital moments", "method": {"name": "r²SCAN with spin–orbit coupling, in the projected form, by second variation, summed by tetrahedra, without the spins' canting", "program": "dft", "known_error": "On 20 ferromagnetic metals in our tests, given their measured structures and orders, it had the measured easy direction for 16 and the anisotropy constant within a factor of two for 10, but another order can reverse its sign. r²SCAN has no unique form for spins that can tilt. On 60 random magnets with small cells, in the DFT code but with smearing, older PAW data and coarser k-meshes, the spin–orbit part in its multicollinear form, which we trust less, differed from the projected form's by a median of 21%, and had the other sign for 6."}, "notes": ["An element's sites are numbered as they come in the structure.", "The remaining notes are on the crystal's structure and ground state.", "r²SCAN puts the magnetic metals Cr, Fe and Co too low in energy beside many of their compounds, so one that has been made can seem unstable, most of all where that element is among its competing phases.", "r²SCAN can give a metal moments that are too large, or that the real one lacks, and can choose the wrong order."], "values": {"anisotropy_constant_MJ_per_m3": 0.27, "anisotropy_energy_meV_per_magnetic_atom": 0.035, "easy_axis": "[401]", "hard_axis": "[−0.09 0 1]", "direction_is_clear_of_the_k_point_error": true, "orbital_moments_μB": {"spins along [401]": {"Mn": 0.013, "Fe": 0.058, "In": -0.003}, "spins along b": {"Mn": 0.012, "Fe": 0.052, "In": 0.003}}}, "structure": {"cell": {"a": 5.741, "b": 5.453, "c": 4.045, "beta": 92.51}, "sites": [["Mn", "2a", 0, 0, 0], ["Fe", "4f", 0.25, 0.25, 0.5], ["In", "2b", 0, 0.5, 0], ["C", "2c", 0, 0, 0.5]], "relaxed_in": "r²SCAN", "starting_structure": "a calculated one from the Alexandria database"}, "ground_state": {"method": "r²SCAN", "program": "dft", "energy_above_hull_meV_per_atom": 68, "magnetic_order": "antiferromagnetic"}, "notes_on_the_results": {"notes": ["In the calculated order, spins are parallel out to 2.78 Å, and opposed in all of the Fe–Fe pairs at 2.87 Å and in all of the Fe–Mn pairs at 2.87 Å. The real crystal's pattern can be another.", "Spin–orbit coupling is added to the collinear state by second variation. In r²SCAN the spin moments within atomic spheres are Mn ±2.91, Fe ±2.45 μB. The magnetic atoms are taken to be those of Mn and Fe.", "The easiest direction is [401]. Spins along b cost 0.0351 meV per magnetic atom more, and along [−0.09 0 1], the hardest, 0.2001. The barrier between the first two is K = 0.266 MJ/m³, to within about 0.007 from the k-points and how they are summed.", "In meV per magnetic atom, the energy along b less that along [401] is made of +0.078 from spin–orbit coupling in second variation with smearing, +0.000 from removing the smearing and −0.043 from the dipolar fields between the atoms (without a sample's shape). Half the change in each element's spin–orbit energy is Mn +0.025, Fe +0.098, In −0.047, C +0.000. That splits what two elements cause together equally between them, and would add up to the first part if second order were exact.", "Orbital moments are means over a site's atoms, projected on orthogonalised (Löwdin) atomic orbitals, in second variation, and positive where parallel to the atom's spin.", "The dipolar part is summed over the spin density of the run without spin–orbit coupling. It leaves out each atom's field on itself, taking an atom to be all the points that lie nearest to it. With touching spheres as the atoms, it would be −0.037 meV per magnetic atom, in place of −0.043.", "In its projected form, r²SCAN sees the spin density only along the direction that is being tested, so a tilt of the spins away from that direction has no exchange field. Symmetry lets the spins cant when they lie along some of these directions. The projected form leaves out the energy of that canting, which can exceed the whole anisotropy, and reverse its sign.", "The finest k-mesh has 2,688 points. The directions' energies are summed on it by tetrahedra, which have no smearing but converge more slowly with the k-mesh. The density, the spin and orbital moments and the elements' shares have a Gaussian smearing of 0.1 eV. The PAW data and the cutoff, of 561 eV, are the defaults of the DFT code.", "The anisotropy is for 0 K, and includes the dipolar energy. We haven't tested the orbital moments against measurements. The anisotropy belongs to the distorted crystal, and can be quite different in space group P4/mmm, with which the relaxation began.", "The remaining notes are on the crystal's structure and ground state.", "The crystal's relaxation began in space group P4/mmm with 5 atoms in the primitive cell, and didn't keep that symmetry."]}, "run_times": {"this_property": ["r²SCAN single point (10 atoms, 336 k-points, spin-polarised): 35 s on 4 vCPUs (Intel Xeon).", "NumPy and SciPy, dipolar sum over the spin density: 6 s on 4 vCPUs (Intel Xeon).", "r²SCAN single point with force-theorem magnetic anisotropy, continued from the converged state (10 atoms, 336 k-points, 2,688-point k-mesh for the non-self-consistent bands, spin-polarised): 9.2 min on 4 vCPUs (Intel Xeon).", "Together these used 40 vCPU-minutes."]}}